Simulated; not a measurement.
{"subject": "A step of wet etching: the Si–H bond of Si(OSiH₃)₃–H, attacked in water by HO₂⁻, as an oxidant, with 3 further water molecules", "context": "The cluster is a free molecule that stands for one site of silicon's native oxide, with no lattice to hold it. The etchant is met in the SC-1 clean. Clusters and etchants are crossed systematically, so this needn't be a workable etch, and one step's rate isn't a film's etch rate.", "cluster_smiles": "[SiH3]O[Si:1](O[SiH3])(O[SiH3])[H:2]", "etchant_smiles": "[O-:3][OH:4]", "numbered_atoms": "1 is the centre, 2 leaves it, and 3 or an atom like it attacks, and parts from 4. Protons on N, O, S and halogens are free to move, so the names are of the starting forms.", "total_charge": -1, "method": {"search": "A learned potential (OrbMol-v2), with a correction for the solvent that we fitted to DFT, searched at random for the complexes, intermediates and saddles, with protons passing directly or by way of the other molecules. It kept only paths on which the named etchant breaks the named bond, though a water may bind the centre too, and which leave the cluster's other bonds whole. So an attack by another of the molecules, on another bond or on a capping group may be faster. Most of that search ran on a quicker network that we taught to copy the potential, which then refined the lowest. All structures are closed shells, so no path by way of radicals, or of the solid's own electrons and holes, was searched.", "structures_and_vibrations": "B3LYP-D4 in PySCF, in a C-PCM continuum of water with SMD's radii (but at least 2 Å for metals), then converged the lowest candidates, followed each saddle downhill to both its ends by relaxations in short steps, and gave the vibrations, by differences of its forces. Its basis is def2-SVP on H to F, and def2-TZVP on heavier atoms without the main groups' f functions, with diffuse functions on N, chalcogens and halogens. Every structure, vibration and energy here is from DFT or beyond. ", "energies": "Final energies are single points by PySCF, in the def2-TZVPD basis with density fitting, in SMD's continuum of water at 25 °C, with SMD18's radii for Br and I and at least 2 Å for each metal. Elements past Kr have def2's scalar-relativistic core potentials, and there is no other relativity, no spin–orbit coupling and no counterpoise correction. The second continuum is C-PCM, with 1.2 times the van der Waals radii (1.32 Å for H, and at least 2.4 Å for metals) and no surface tensions. The values in a vacuum are on the same structures. There most ions with two or more negative charges don't bind their last electrons, which only the basis holds in. CCSD(T) is a composite estimate of its basis limit in a vacuum, with ωB97M-V's solvation energy added: Hartree–Fock in quadruple zeta, MP2's correlation extrapolated from triple and quadruple zeta (both by PySCF), and Psi4's DLPNO-CCSD(T) less its local MP2 in triple zeta, with its normal cut-offs, but for a tight one on pairs and looser ones on triples. The bases are jun-cc-pV(n+d)Z for H, B to F and Al to Cl, cc-pwCVnZ for the d block, and aug-cc-pwCVnZ less its highest diffuse shell for the heavier p block, with core potentials from Cu on. The d block's outer cores and the heavier p block's d shells are correlated, and other cores are frozen. On 14 small reactions of ours, the local approximation was 0.014 eV (0.6% of their mean size) from canonical CCSD(T) on average, and at most 0.04 eV (3%), and bound every complex a little too weakly.", "charges_and_bond_orders": "Charges, Wiberg's bond orders (both in intrinsic atomic orbitals) and frontier levels are ωB97M-V's in SMD. Atoms are numbered by their lines in that point's own structure, and angles are in degrees.", "free_energies": "A free energy adds to each method's energy the zero-point and thermal terms of a rigid rotor and harmonic oscillator, with Grimme's free-rotor entropy for soft modes, at 1 mol/L. Each state is the lowest arrangement that was found for it, with no symmetry number or entropy of conformers, so values are for one bond. Changes of conformer and of hydrogen bonds, the moves of protons away from an intermediate's centre or within the reactants' and products' complexes, and a metal's uptake of water are all taken to be fast.", "barriers_and_rates": "The barrier is the largest rise in free energy along the path, from the separate reactants, their complex, or any intermediate that is reached before that rise's top. B3LYP-D4, with estimated thermal terms, judges which minima off the path are so reached. But where such a minimum seemed deep enough to raise the barrier, and its way in lay within about 30 kJ/mol of that top, ωB97M-V at 25 °C settles it for all methods. Every method's barrier is along the path that is lowest by ωB97M-V, which needn't be its own lowest. Rates are Eyring's, with no tunnelling or recrossing. The continuum is that of pure water at 25 °C at every temperature, which is a rough stand-in for a hot or concentrated bath, and its own entropy is counted in the energy. Bringing molecules together costs a gas's entropy here, so a barrier from the separate reactants probably grows too fast with temperature, by roughly 15 kJ/mol in 100 K, and these rates give no reliable activation energy."}, "known_errors": "These calculations missed their check against measurements, in every method. On 31 measured rates of molecules in water, ωB97M-V's barriers are 13 kJ/mol (17%) off on average, which is over a hundredfold in rate. It orders 49 of 53 clearly different pairs of molecules' rates rightly, but its differences are about as far off as the measured ones are large. Against 19 etch rates of Si, Ge and their compounds, each taken as one site's barrier, it's 27 kJ/mol (30%) off, and orders only 16 of 21 clear pairs rightly, so it doesn't predict selectivities. Its 22 activation energies are 30 kJ/mol (51%) too low on average. No molecule tested an oxidation, fluoride's attack on Si, or any bond of Si or Ge but Si–O, and nothing tested HfO₂, ZrO₂, a low-k film or any III–V compound but AlN. For Si–Si and Si–H bonds, ωB97M-V's barriers are 4 kJ/mol (5%) off on average against five etch rates of silicon, in baths with no oxidant. In our oxidations by peroxides, ωB97M-V is on average 14 kJ/mol (about 12% of the barrier) above CCSD(T) at 100 highest saddles whose O–O is over 1.7 Å, by up to 49, but on average level with it at 292 shorter ones. So a barrier with a long O–O is probably too high, and its choice between two mechanisms with unlike O–O lengths is unreliable. The products' complex is the lowest oxidised form that was found, which may lie further steps beyond the last saddle. In our own tests, three new searches in place of the one, with an earlier and less thorough way of following them up, moved 102 barriers by 4 kJ/mol (6%) on average, 13 of them by over 10, and by at most 26. Converging and vibrating the structures again in a triple-zeta basis on every atom moved 21 smaller cases' barriers by 1.2 kJ/mol (1.4%) on average, and by at most 4. The forces leave out the grid's response. Adding it, on a finer grid, moved 34 structures' free energies by 0.3 kJ/mol on average (0.4% of a typical barrier), and by at most 3.", "separate_reactants": {"about": "The zero of every level is the cluster alone at 1 mol/L, and the etchant together with its waters at 1 mol/L, each in the continuum. The etchant's waters are arranged as in a further search, for forms with fewer hydrogen bonds, whose softer vibrations lower the free energy. ", "cluster": {"centre": "Si3", "centre's_charge": 1.69, "centre's_neighbours": [{"atoms": "Si3–H11", "group": "H, which leaves", "length_ang": 1.463, "bond_order": 0.85, "charge": -0.19}, {"atoms": "Si3–O2", "group": "O(Si)", "length_ang": 1.627, "bond_order": 0.73, "charge": -1.02, "hydrogen_bonds_accepted": 0, "angle_from_the_leaving_atom": 109}, {"atoms": "Si3–O4", "group": "O(Si)", "length_ang": 1.628, "bond_order": 0.73, "charge": -1.02, "hydrogen_bonds_accepted": 0, "angle_from_the_leaving_atom": 109}, {"atoms": "Si3–O6", "group": "O(Si)", "length_ang": 1.628, "bond_order": 0.73, "charge": -1.02, "hydrogen_bonds_accepted": 0, "angle_from_the_leaving_atom": 109}], "highest_filled_eV": -10.949, "lowest_empty_eV": 0.882}, "etchant_with_its_waters": {"molecules": "HO₂⁻ + 3 H₂O", "highest_filled_eV": -8.871, "imaginary_modes_counted_as_real_per_cm": ["54i"]}}, "mechanism": "oxidation in several steps", "lowest_path_found": [{"point": "the reactants' complex", "molecules": "Si₄H₁₀O₃ + HO₂⁻ + 3 H₂O", "free_energy_at_25_C_kJ_per_mol": {"ωB97M-V": 39.0, "PBE0-D3(BJ)": 42.5, "r²SCAN-D4": 37.1, "LC-ωPBE-D3(BJ)": 42.9, "CCSD(T)": 44.1, "ωB97M-V in C-PCM": 43.4}, "energy_without_thermal_terms_by_ωB97M-V_kJ_per_mol": -32.4, "centre": "Si3", "centre's_charge": 1.69, "centre's_neighbours": [{"atoms": "Si3–H8", "group": "H, which leaves", "length_ang": 1.466, "bond_order": 0.84, "charge": -0.2}, {"atoms": "Si3–O2", "group": "O(Si)", "length_ang": 1.641, "bond_order": 0.7, "charge": -1.01, "hydrogen_bonds_accepted": 1, "angle_from_the_leaving_atom": 109}, {"atoms": "Si3–O4", "group": "O(Si)", "length_ang": 1.618, "bond_order": 0.75, "charge": -1.01, "hydrogen_bonds_accepted": 0, "angle_from_the_leaving_atom": 109}, {"atoms": "Si3–O6", "group": "O(Si)", "length_ang": 1.622, "bond_order": 0.74, "charge": -1.01, "hydrogen_bonds_accepted": 0, "angle_from_the_leaving_atom": 108}]}, {"point": "saddle 1", "what": "Between the two ends of its descents, Si3–O9 forms.", "unstable_mode_per_cm": "89i", "that_mode_mostly_changes": ["Si3–O9"], "free_energy_at_25_C_kJ_per_mol": {"ωB97M-V": 43.4, "PBE0-D3(BJ)": 53.6, "r²SCAN-D4": 42.2, "LC-ωPBE-D3(BJ)": 51.5, "CCSD(T)": 49.4, "ωB97M-V in C-PCM": 46.5}, "energy_without_thermal_terms_by_ωB97M-V_kJ_per_mol": -32.2, "centre": "Si3", "centre's_charge": 1.64, "centre's_neighbours": [{"atoms": "Si3–H8", "group": "H, which leaves", "length_ang": 1.459, "bond_order": 0.84, "charge": -0.2}, {"atoms": "Si3–O2", "group": "O(Si)", "length_ang": 1.67, "bond_order": 0.67, "charge": -1.02, "hydrogen_bonds_accepted": 0, "angle_from_the_leaving_atom": 104}, {"atoms": "Si3–O4", "group": "O(Si)", "length_ang": 1.645, "bond_order": 0.7, "charge": -1.0, "hydrogen_bonds_accepted": 1, "angle_from_the_leaving_atom": 113}, {"atoms": "Si3–O6", "group": "O(Si)", "length_ang": 1.633, "bond_order": 0.72, "charge": -1.0, "hydrogen_bonds_accepted": 0, "angle_from_the_leaving_atom": 118}, {"atoms": "Si3–O9", "group": "O(O)", "length_ang": 2.487, "bond_order": 0.15, "charge": -0.53, "hydrogen_bonds_accepted": 3, "angle_from_the_leaving_atom": 76}]}, {"point": "intermediate 1", "what": "an adduct", "molecules": "Si₄H₁₁O₅⁻ + 3 H₂O", "free_energy_at_25_C_kJ_per_mol": {"ωB97M-V": 12.1, "PBE0-D3(BJ)": 19.5, "r²SCAN-D4": 10.1, "LC-ωPBE-D3(BJ)": 19.6, "CCSD(T)": 18.9, "ωB97M-V in C-PCM": 5.4}, "energy_without_thermal_terms_by_ωB97M-V_kJ_per_mol": -75.9, "centre": "Si3", "centre's_charge": 1.6, "centre's_neighbours": [{"atoms": "Si3–H8", "group": "H, which leaves", "length_ang": 1.486, "bond_order": 0.8, "charge": -0.23}, {"atoms": "Si3–O2", "group": "O(Si)", "length_ang": 1.765, "bond_order": 0.52, "charge": -1.01, "hydrogen_bonds_accepted": 1, "angle_from_the_leaving_atom": 91}, {"atoms": "Si3–O4", "group": "O(Si)", "length_ang": 1.684, "bond_order": 0.65, "charge": -1.01, "hydrogen_bonds_accepted": 0, "angle_from_the_leaving_atom": 125}, {"atoms": "Si3–O6", "group": "O(Si)", "length_ang": 1.666, "bond_order": 0.67, "charge": -1.01, "hydrogen_bonds_accepted": 0, "angle_from_the_leaving_atom": 121}, {"atoms": "Si3–O9", "group": "O(O)", "length_ang": 1.831, "bond_order": 0.49, "charge": -0.54, "hydrogen_bonds_accepted": 1, "angle_from_the_leaving_atom": 81}]}, {"point": "saddle 2", "what": "Between the two ends of its descents, H8–O10 forms, Si3–H8 breaks, O9–O10 breaks and H28 moves from O13 to O9.", "unstable_mode_per_cm": "636i", "that_mode_mostly_changes": ["H8–O10", "O9–O10"], "free_energy_at_25_C_kJ_per_mol": {"ωB97M-V": 78.3, "PBE0-D3(BJ)": 63.5, "r²SCAN-D4": 25.0, "LC-ωPBE-D3(BJ)": 103.3, "CCSD(T)": 67.7, "ωB97M-V in C-PCM": 75.3}, "energy_without_thermal_terms_by_ωB97M-V_kJ_per_mol": -3.0, "centre": "Si3", "centre's_charge": 1.71, "centre's_neighbours": [{"atoms": "Si3–H8", "group": "H, which leaves", "length_ang": 1.605, "bond_order": 0.49, "charge": -0.17}, {"atoms": "Si3–O2", "group": "O(Si)", "length_ang": 1.665, "bond_order": 0.67, "charge": -1.02, "hydrogen_bonds_accepted": 0, "angle_from_the_leaving_atom": 92}, {"atoms": "Si3–O4", "group": "O(Si)", "length_ang": 1.683, "bond_order": 0.62, "charge": -1.01, "hydrogen_bonds_accepted": 1, "angle_from_the_leaving_atom": 93}, {"atoms": "Si3–O6", "group": "O(Si)", "length_ang": 1.684, "bond_order": 0.63, "charge": -1.02, "hydrogen_bonds_accepted": 0, "angle_from_the_leaving_atom": 161}, {"atoms": "Si3–O10", "group": "O(O)", "length_ang": 1.688, "bond_order": 0.69, "charge": -0.56, "hydrogen_bonds_accepted": 1, "angle_from_the_leaving_atom": 62}], "other_changing_bonds": [{"atoms": "H8–O10", "length_ang": 1.692, "bond_order": 0.23}, {"atoms": "O9–O10", "length_ang": 1.723, "bond_order": 0.67}]}, {"point": "the products' complex", "molecules": "Si₄H₉O₄⁻ + 4 H₂O", "free_energy_at_25_C_kJ_per_mol": {"ωB97M-V": -446.4, "PBE0-D3(BJ)": -442.6, "r²SCAN-D4": -447.8, "LC-ωPBE-D3(BJ)": -444.8, "CCSD(T)": -454.7, "ωB97M-V in C-PCM": -447.3}, "energy_without_thermal_terms_by_ωB97M-V_kJ_per_mol": -525.3, "centre": "Si3", "centre's_charge": 1.88, "centre's_neighbours": [{"atoms": "Si3–H8", "group": "H(O), which leaves", "length_ang": 4.231, "bond_order": 0, "charge": 0.4}, {"atoms": "Si3–O2", "group": "O(Si)", "length_ang": 1.644, "bond_order": 0.69, "charge": -1.02, "hydrogen_bonds_accepted": 0}, {"atoms": "Si3–O4", "group": "O(Si)", "length_ang": 1.642, "bond_order": 0.69, "charge": -1.02, "hydrogen_bonds_accepted": 0}, {"atoms": "Si3–O6", "group": "O(Si)", "length_ang": 1.644, "bond_order": 0.69, "charge": -1.02, "hydrogen_bonds_accepted": 0}, {"atoms": "Si3–O10", "group": "O", "length_ang": 1.586, "bond_order": 0.92, "charge": -1.04, "hydrogen_bonds_accepted": 3}]}], "barrier": {"at_25_C_kJ_per_mol": {"ωB97M-V": 78.3, "PBE0-D3(BJ)": 63.5, "r²SCAN-D4": 42.2, "LC-ωPBE-D3(BJ)": 103.3, "CCSD(T)": 67.7, "ωB97M-V in C-PCM": 75.3}, "range_over_the_methods_kJ_per_mol": 61.1, "that_range_as_percent_of_ωB97M-V's_barrier": 78, "by_ωB97M-V_it_runs": "from the separate reactants to saddle 2", "its_parts_by_ωB97M-V_kJ_per_mol": {"energy_in_a_vacuum": -65.9, "the_continuum": 62.9, "zero_point_energy": 12.1, "thermal_enthalpy": -6.6, "minus_T_times_entropy": 75.7}, "the_same_rise_by_the_structures'_B3LYP-D4_kJ_per_mol": 69.8}, "rates": [{"celsius": 25, "barrier_by_ωB97M-V_kJ_per_mol": 78.3, "log10_of_the_rate_per_second_with_1_mol_per_L_of_etchant": {"ωB97M-V": -0.9, "PBE0-D3(BJ)": 1.7, "r²SCAN-D4": 5.4, "LC-ωPBE-D3(BJ)": -5.3, "CCSD(T)": 0.9, "ωB97M-V in C-PCM": -0.4}, "log10_of_the_dilute_rate_constant_from_the_separate_reactants_by_ωB97M-V_L_per_mol_s": -0.9}, {"celsius": 80, "barrier_by_ωB97M-V_kJ_per_mol": 91.2, "log10_of_the_rate_per_second_with_1_mol_per_L_of_etchant": {"ωB97M-V": -0.6, "PBE0-D3(BJ)": 1.6, "r²SCAN-D4": 4.9, "LC-ωPBE-D3(BJ)": -4.3, "CCSD(T)": 1.0, "ωB97M-V in C-PCM": -0.2}}], "net_reaction": {"about": "That bond's reaction with the neutral reagent, between separate molecules in the continuum with no explicit water, each at 1 mol/L but for water, which is pure. The path's own products may differ from these, as by taking up water. Against eight measured equilibria, ωB97M-V's net reactions are 28 kJ/mol (109%) too favourable for the four in which HF replaces a borate's OH, and 6 (47%) off on average for the rest.", "smiles": "OO + [SiH3]O[SiH](O[SiH3])O[SiH3] >> O + O[Si](O[SiH3])(O[SiH3])O[SiH3]", "free_energy_at_25_C_kJ_per_mol": {"ωB97M-V": -442.8, "PBE0-D3(BJ)": -436.6, "r²SCAN-D4": -441.3, "LC-ωPBE-D3(BJ)": -443.6, "CCSD(T)": -454.7, "ωB97M-V in C-PCM": -440.8}, "energy_without_thermal_terms_by_ωB97M-V_kJ_per_mol": -461.3}, "starts_in_the_search": 7853, "series": ["Si–H, with SiH₃ or OSiH₃ on the centre, in which what changes is the number of OSiH₃ groups on the centre", "Si(OSiH₃)₃–H with each etchant"], "structures_ang": {"the separate cluster": ["Si 1.276 -0.475 -2.249", "O 0.045 0.480 -1.705", "Si -1.075 0.769 -0.561", "O -0.399 1.595 0.669", "Si 0.950 1.862 1.581", "O -1.669 -0.642 -0.009", "Si -1.509 -1.902 1.044", "H 1.302 -1.741 -1.478", "H 2.558 0.246 -2.074", "H 1.051 -0.760 -3.684", "H -2.163 1.560 -1.137", "H 2.108 1.162 0.973", "H 0.714 1.347 2.949", "H 1.207 3.319 1.628", "H -1.102 -3.111 0.291", "H -2.815 -2.134 1.702", "H -0.480 -1.574 2.061"], "the reactants' complex": ["Si -1.052 0.042 -2.605", "O 0.344 0.352 -1.759", "Si 1.770 -0.374 -1.396", "O 2.304 0.221 0.012", "Si 2.497 0.091 1.644", "O 1.576 -1.983 -1.347", "Si 0.922 -3.369 -0.742", "H 2.748 -0.058 -2.441", "O -1.279 1.606 0.874", "O -0.303 2.416 0.144", "O -3.571 1.967 -0.321", "O -0.976 2.365 3.365", "O -0.617 -0.948 1.113", "H -1.647 1.344 -2.971", "H -1.984 -0.734 -1.757", "H -0.722 -0.736 -3.823", "H 1.464 0.876 2.350", "H 3.835 0.640 1.971", "H 2.437 -1.330 2.056", "H -0.555 -3.316 -0.844", "H 1.328 -3.554 0.669", "H 1.434 -4.493 -1.560", "H 0.031 1.787 -0.524", "H -2.681 1.846 0.151", "H -4.027 2.656 0.182", "H -1.081 2.071 2.403", "H -0.126 1.992 3.640", "H -1.241 -1.403 0.530", "H -0.829 0.026 0.987"], "saddle 1": ["Si 1.523 -3.008 1.965", "O 1.643 -2.095 0.604", "Si 0.959 -0.689 0.018", "O 0.181 -1.226 -1.328", "Si -0.537 -2.624 -1.834", "O 0.003 -0.261 1.271", "Si -0.694 0.910 2.186", "H 2.108 0.158 -0.283", "O -0.050 1.403 -0.870", "O 0.243 1.372 -2.301", "O -1.461 3.688 -0.645", "O -2.582 0.437 -1.099", "O 1.921 3.054 -0.107", "H 2.456 -4.151 1.825", "H 0.142 -3.525 2.137", "H 1.892 -2.222 3.169", "H -1.363 -3.201 -0.746", "H -1.392 -2.290 -2.995", "H 0.493 -3.610 -2.242", "H -0.785 0.397 3.574", "H -2.056 1.214 1.693", "H 0.128 2.143 2.176", "H 0.226 0.408 -2.467", "H -0.798 4.362 -0.437", "H -0.937 2.843 -0.728", "H -2.643 0.201 -2.035", "H -1.649 0.765 -0.985", "H 1.834 3.129 0.854", "H 1.194 2.420 -0.369"], "intermediate 1": ["Si 1.392 -1.890 -2.062", "O 0.234 -1.096 -1.220", "Si 0.249 0.491 -0.450", "O 0.061 -0.155 1.094", "Si 0.149 -1.674 1.715", "O 1.841 0.774 -0.852", "Si 3.145 1.708 -0.537", "H -0.859 0.954 -1.327", "O -0.018 2.154 0.270", "O 0.777 2.406 1.466", "O -2.554 2.145 1.204", "O -2.462 -1.807 -1.421", "O -3.532 -0.386 0.753", "H 0.822 -3.198 -2.479", "H 2.611 -2.157 -1.256", "H 1.799 -1.153 -3.288", "H 0.099 -1.535 3.191", "H -0.990 -2.518 1.281", "H 1.419 -2.348 1.348", "H 4.182 1.367 -1.544", "H 3.694 1.426 0.813", "H 2.842 3.156 -0.652", "H -1.500 -1.611 -1.386", "H -1.631 2.203 0.838", "H -3.060 2.818 0.725", "H -2.836 -1.302 -0.665", "H 0.626 1.579 1.969", "H -3.172 0.523 0.908", "H -3.328 -0.874 1.565"], "saddle 2": ["Si -1.541 -3.377 -0.181", "O -0.256 -2.491 0.343", "Si 0.309 -0.947 0.081", "O -0.071 0.056 1.378", "Si -0.447 -0.199 2.962", "O -0.888 -0.402 -0.970", "Si -2.230 0.524 -0.810", "H 1.756 -1.313 0.672", "O 1.449 0.033 -2.449", "O 1.662 -0.656 -0.885", "O 3.417 1.337 0.232", "O 0.970 2.694 0.755", "O 0.863 2.612 -1.988", "H -2.824 -2.692 0.111", "H -1.509 -4.674 0.537", "H -1.451 -3.626 -1.641", "H -0.558 1.127 3.612", "H 0.613 -0.995 3.630", "H -1.736 -0.923 3.076", "H -3.042 0.118 0.365", "H -1.888 1.960 -0.668", "H -3.047 0.348 -2.037", "H 0.539 1.861 1.027", "H 2.677 1.920 0.508", "H 2.945 0.583 -0.176", "H 0.845 2.721 -0.225", "H 2.385 -0.021 -2.702", "H 1.064 1.652 -2.175", "H -0.007 2.771 -2.383"], "the products' complex": ["Si 2.820 1.766 0.877", "O 1.188 1.901 0.748", "Si -0.137 1.134 0.148", "O -1.297 1.278 1.301", "Si -2.283 0.382 2.264", "O -0.665 2.039 -1.118", "Si -0.579 2.143 -2.756", "H -1.499 -2.177 -2.108", "O -1.814 -1.811 -1.268", "O 0.162 -0.371 -0.255", "O 2.111 -0.719 -2.045", "O 0.821 -2.120 1.625", "O -1.502 -3.553 0.922", "H 3.209 0.367 1.176", "H 3.267 2.651 1.979", "H 3.472 2.192 -0.386", "H -3.136 1.318 3.032", "H -1.482 -0.441 3.204", "H -3.141 -0.510 1.447", "H 0.747 2.666 -3.169", "H -1.637 3.074 -3.211", "H -0.788 0.812 -3.376", "H 0.710 -1.670 2.475", "H 1.390 -0.606 -1.364", "H 2.904 -0.925 -1.531", "H -1.057 -1.247 -0.929", "H 0.605 -1.425 0.935", "H -0.686 -3.125 1.266", "H -1.702 -3.024 0.118"]}, "run_times": ["search by a learned potential (OrbMol-v2) plus a model of solvation (29 atoms): 684 s on 32 vCPUs (Intel Xeon).", "convergence of saddles, with the descents to their ends, by B3LYP-D4 in C-PCM water, in PySCF, 2 runs (29 atoms): 894 to 911 s each on 16 vCPUs (AMD EPYC).", "relaxation of the lowest candidates by B3LYP-D4 in C-PCM water, in PySCF, 3 runs (29 atoms): 451 to 496 s each on 16 vCPUs (AMD EPYC, Intel Xeon).", "vibrations by B3LYP-D4 in C-PCM water, in PySCF, 5 runs (29 atoms): 579 to 884 s each on 32 vCPUs (AMD EPYC, Intel Xeon).", "search by a learned potential (OrbMol-v2) plus a model of solvation, 3 runs (12 to 18 atoms): 213 to 329 s each on 16 vCPUs (AMD EPYC).", "relaxation of the lowest candidates by B3LYP-D4 in C-PCM water, in PySCF, 2 runs (17 to 18 atoms): 175 to 395 s each on 8 vCPUs (AMD EPYC).", "vibrations by B3LYP-D4 in C-PCM water, in PySCF, 2 runs (17 to 18 atoms): 191 to 315 s each on 16 vCPUs (AMD EPYC).", "relaxation of the lowest candidates by B3LYP-D4 in C-PCM water, in PySCF, 3 runs (3 to 12 atoms): 17 to 139 s each on 4 vCPUs (AMD EPYC).", "vibrations by B3LYP-D4 in C-PCM water, in PySCF, 3 runs (3 to 12 atoms): 7 to 170 s each on 4 vCPUs (AMD EPYC).", "search by a learned potential (OrbMol-v2) plus a model of solvation, 2 runs (3 to 4 atoms): 10 to 60 s each on 4 vCPUs (AMD EPYC).", "def2-TZVPD single points in PySCF, in four functionals in SMD water, and in ωB97M-V also in C-PCM and a vacuum, 5 runs (29 atoms): 635 to 727 s each on 8 vCPUs (AMD EPYC).", "def2-TZVPD single points in PySCF, in four functionals in SMD water, and in ωB97M-V also in C-PCM and a vacuum, 5 runs (3 to 18 atoms): 18 to 286 s each on 4 vCPUs (AMD EPYC, Intel Xeon)."]}